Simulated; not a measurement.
{"formula": "NdMn12", "space_group": "I-4m2", "property": "magnetic ground state among collinear orders", "method": {"name": "r²SCAN", "program": "our DFT code", "known_error": "On metals of V to Ni other than oxides and halides in our tests, it told rightly whether a magnet has a net moment or is an antiferromagnet in 82 of 96, made strong magnets' net moments 14% too large on average, and gave moments to 13 of 22 that have no magnetic order. Its competing phases and elements may have used one too. Put on one zero, their energies agreed within 0.13 meV per atom in nine of ten, but about one magnetic run in fifty ended in another state."}, "notes": ["The moments are spins alone, and a site's is that within a sphere whose radius is about 0.4 of its atom's shortest bond.", "A label such as Mn1 counts that element's sites, in the structure's order.", "Nd is calculated as trivalent, with its 4f electrons held in the core, so their moment and levels are left out. Its PAW file is pslibrary's, regenerated with an added f projector that was set by agreement with VASP.", "r²SCAN can give a metal moments that are too large, or that the real one lacks, and can choose the wrong order.", "r²SCAN's large moments on Mn made several metals' volumes over 5% too large in our tests."], "caution": "Some of these results are doubtful; see the notes after them.", "values": {"magnetic_order_without_4f_moments": "antiferromagnetic", "kind_of_order_is_decided_in_this_method": false, "net_moment_without_4f_moments_μB_per_formula_unit": 0.0, "site_moments_without_4f_moments_μB": {"Mn1": [3.5, -3.5], "Mn3": [3.81, -3.81], "Mn2": [3.73, -3.73]}, "list_of_orders": [{"order": "spins opposed in none of the Mn1–Mn1 pairs at 2.57 Å, all of the Mn3–Mn3 pairs at 2.60 Å, all of the Mn1–Mn2 pairs at 2.60 Å, half of the Mn2–Mn3 pairs at 2.84 Å and none of the Mn1–Mn1 pairs at 4.50 Å", "energy_meV_per_magnetic_atom": -30}, {"order": "the ground state's order (spins opposed in all of the Mn1–Mn1 pairs at 2.57 Å, none of the Mn3–Mn3 pairs at 2.60 Å, half of the Mn1–Mn2 pairs at 2.60 Å, all of the Mn2–Mn3 pairs at 2.84 Å and none of the Mn1–Mn1 pairs at 4.50 Å)", "energy_meV_per_magnetic_atom": -15.1}, {"order": "spins opposed in all of the Mn1–Mn1 pairs at 2.57 Å, all of the Mn3–Mn3 pairs at 2.60 Å, half of the Mn1–Mn2 pairs at 2.60 Å, half of the Mn2–Mn3 pairs at 2.84 Å and half of the Mn1–Mn1 pairs at 4.50 Å", "energy_meV_per_magnetic_atom": -14.9}, {"order": "spins opposed in none of the Mn1–Mn1 pairs at 2.57 Å, none of the Mn3–Mn3 pairs at 2.60 Å, all of the Mn1–Mn2 pairs at 2.60 Å, none of the Mn2–Mn3 pairs at 2.84 Å and none of the Mn1–Mn1 pairs at 4.50 Å", "energy_meV_per_magnetic_atom": 0}]}, "structure": {"cell": {"a": 9.167, "c": 5.069}, "sites": [["Nd", "2a", 0, 0, 0], ["Mn", "8h", 0.2455, 0.7455, 0.25], ["Mn", "8i", 0.2306, 0, 0.528], ["Mn", "8i", 0.3533, 0, 0.0384]], "relaxed_in": "r²SCAN", "starting_structure": "a measured one from the Crystallography Open Database"}, "ground_state": {"method": "r²SCAN", "program": "our DFT code", "energy_above_hull_meV_per_atom": 9}, "notes_on_the_results": {"notes": ["By their coarse meshes of k-points, the list's energies can be several meV off.", "Its volume ends 18% larger than in the measured structure from which it began, which is beyond the usual error.", "The crystal's relaxation began in space group I4/mmm with 13 atoms in the primitive cell, and didn't keep that symmetry.", "The magnetic order is undecided, since the runs disagree on how the lowest states rank. One of them has a net moment of 2.1 μB per formula unit, and the values are for another. Spins are opposed in all of the Mn1–Mn2 pairs at 2.53 Å and in all of the Mn1–Mn1 pairs at 2.54 Å.", "This is the lowest state found from 55 collinear starts. The list's distances and energies, per Mn, are from rougher runs with fewer k-points, on the structure relaxed from parallel spins. With the two compared states relaxed and with the full k-points, this state lies 74 meV per Mn below the state that parallel spins led to. The order that is lowest in the list was relaxed too, and ended clearly higher. Some spins of a parallel start turned over by themselves, so there is no relaxed parallel state to compare with. The list leaves out further states, from −13.3 up.", "This order ends lower than in the list, after a relaxation that strains the crystal by up to 1.8% and shifts atoms by up to 0.20 Å."]}}